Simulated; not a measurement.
{"formula": "Ba2InReO6", "space_group": "Fm-3m", "property": "orbital make-up of the electronic states", "method": {"name": "r²SCAN, with Löwdin's projections of the states", "program": "our DFT code", "known_error": "In our tests on 61 crystals, our DFT code and VASP agreed within 0.05 eV on a centre and 1 point on a share nine times in ten, but another choice of orbitals often changes a share by 10 to 60% of itself, and typically moves a centre by 0.1 eV, or by 0.3 for an early metal's d and 0.7 for a metal's p."}, "notes": ["Our DFT code projects the states on free atoms' orbitals, made orthogonal by Löwdin's method, and our own script averages over energy, so counts and shares are approximate.", "A shell's centre is the mean energy of the middle 80% of its filled states, over all its element's atoms, and its marks are the means around their 10% and 90% points. Its count includes its share of the bonds, so a formally empty shell has one too.", "What a shell has below the lowest energy that is counted, as in the 2s bands of N, O and F, is left out, so its count can be short.", "Energies are from the Fermi level, and states are counted down to −12 eV, or −17 for Ba 5p and In 5s. A shell may have gaps between its marks, so its centre is a mean and needn't be a level. Weight in a distant band can pull a mark far out, and the centre too.", "Densities of states are of both spins, and are converged to about 5%, except beside narrow peaks and in dips. Those at the Fermi level are averaged over about 0.1 eV, so beside a steep edge they take in its tail.", "The rest of the states lies in shells that aren't named, such as most elements' outer s, or in no orbital, as between the atoms. Most metals' empty p shells aren't projected on, so their neighbours' counts and shares take in part of that weight.", "The empty d shell of Ba is projected on for the shares, and not for the counts.", "The d shell of Ba is wide enough to take in part of the neighbours' states, so its weight at the Fermi level can be too high.", "These states are calculated without spin–orbit coupling, which would split Ba 5p, In 5p and Re 5d.", "The remaining notes are on the crystal's structure and ground state.", "Without a U, r²SCAN can turn an insulating oxide or halide with moments into a metal.", "The magnetic orders were compared without spin–orbit coupling, which is strong on Re, and can change which is lowest.", "r²SCAN can give a metal moments that are too large, or that the real one lacks, and can choose the wrong order."], "caution": "The crystal's structure or ground state is in some doubt; see the notes after the results.", "values": {"filled_shells": {"Ba 5p": {"electrons_per_atom": 5.9, "centre_eV": -12.78, "lower_mark_eV": -13.0, "upper_mark_eV": -11.6}, "In 5s": {"electrons_per_atom": 0.5, "centre_eV": -8.18, "lower_mark_eV": -8.7, "upper_mark_eV": -5.8}, "In 5p": {"electrons_per_atom": 0.7, "centre_eV": -5.91, "lower_mark_eV": -7.3, "upper_mark_eV": -3.1}, "Re 5d": {"electrons_per_atom": 4.3, "centre_eV": -4.84, "lower_mark_eV": -7.3, "upper_mark_eV": -0.1}, "O 2p": {"electrons_per_atom": 5.0, "centre_eV": -4.33, "lower_mark_eV": -6.9, "upper_mark_eV": -2.9}}, "states_at_the_fermi_level_per_eV_per_atom": 0.45, "mean_states_per_eV_per_atom_in_ranges_from_the_fermi_level": {"−1.5 to 0 eV": 0.13, "−0.3 to 0 eV": 0.52, "0 to 0.3 eV": 0.32, "0 to 1.5 eV": 0.19}, "shares_at_the_fermi_level_percent": {"Re 5d": 56, "O 2p": 37, "Ba 5d": 4, "In 5p": 1, "the rest": 2}, "states_at_the_fermi_level_per_eV_per_atom_of_its_element": {"Ba 5d": 0.082, "In 5s": 0.001, "In 5p": 0.039, "Re 5d": 2.49, "O 2p": 0.27}}, "structure": {"cell": {"a": 8.245}, "sites": [["Ba", "8c", 0.25, 0.25, 0.25], ["In", "4a", 0, 0, 0], ["Re", "4b", 0.5, 0.5, 0.5], ["O", "24e", 0.2609, 0, 0]], "relaxed_in": "r²SCAN", "starting_structure": "a calculated one from the Materials Cloud three-dimensional crystals database, as copied in the data set Massive Atomic Diversity"}, "ground_state": {"method": "r²SCAN", "program": "our DFT code", "energy_above_hull_meV_per_atom": 8, "magnetic_order": "ferromagnetic"}, "notes_on_the_results": {"notes": ["Within 1.5 eV of the Fermi level the density of states, per eV and atom and averaged over about 0.1 eV, is highest (0.57) at +1.40 eV. Unaveraged, it is under 0.002, as in a gap or a very light band, from about −2.47 to −0.62 eV.", "The remaining notes are on the crystal's structure and ground state.", "The Re ions lie on a symmetry axis and, by a rough count from the net moment, may have their d level partly filled. Uniform strains that split it led to no clearly lower state, but no run started from a Jahn–Teller distortion that alternates from ion to ion. So r²SCAN could have missed a gap that needs such a distortion, or an order of the orbitals or charges."]}, "run_times": {"this_property": ["Our DFT code, r²SCAN single point with density of states, 2 runs (10 atoms, 8×8×8 k-mesh, 14×14×14 k-mesh for the density of states, spin-polarised): 13 to 14 s each on 16 vCPUs (AMD EPYC).", "Of these, the runs added for the analysis of the shells (methods run: r²SCAN) used 3.5 vCPU-minutes.", "Of these, the runs added for the analysis of the Fermi level (methods run: r²SCAN) used 3.7 vCPU-minutes.", "A calculation may also rest on runs that weren't added for it."]}}